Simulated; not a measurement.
{"formula": "C14H16CuF6N8O6S2", "space_group": "P-1", "property": "electric field gradients and quadrupole couplings", "method": {"name": "r²SCAN+rVV10", "program": "dft", "known_error": "In our tests on 74 crystals, none a known magnet or with a U, 83 quadrupole couplings lay typically 10% from the measured ones, but small ones can be far off, and in four salts with nearly degenerate d orbitals Fe's Mössbauer splittings were mostly 1.6 to 3 times too large."}, "notes": ["The gradients are for atoms at rest. Vzz is the tensor's principal value of largest size. A coupling is the size of eQVzz/h, for the isotope's tabulated quadrupole moment Q (Stone, IAEA, INDC(NDS)-0833, 2021). A site's number counts its element's sites in the structure's order.", "The gradients are those of the magnetic state, whose order, uneven filling of the orbitals or slight distortion can give a site a gradient or an asymmetry that the structure's symmetry forbids. Where it makes a site's atoms differ, the largest is given. An NQR line leaves out the hyperfine field of that order, which would split it.", "Our tests had no ²H, and no ¹⁴N in a molecule. Where water or a CH₃, NH₃ or NH₄ group turns, a measured coupling is an average, and can be far smaller.", "The remaining notes are on the crystal's structure and ground state.", "Without a U, the gap in r²SCAN+rVV10 of a compound with moments on an open d shell can be several times too narrow.", "r²SCAN+rVV10 can choose the wrong magnetic order, or give one to a crystal that really has none."], "caution": "Some of these results are doubtful; see the notes after them.", "values": {"sites": {"Cu": {"Vzz_1e21_V_per_m2": -9.62, "asymmetry": 0.06, "Vzz_axis": "at 88° to its shortest bond (to N)", "isotope": "63Cu", "quadrupole_coupling_size_MHz": 51.2, "highest_NQR_line_MHz": 25.6}, "C1": {"Vzz_1e21_V_per_m2": -2.29, "asymmetry": 0.53}, "C2": {"Vzz_1e21_V_per_m2": 1.45, "asymmetry": 0.39}, "C3": {"Vzz_1e21_V_per_m2": -2.48, "asymmetry": 0.15}, "C4": {"Vzz_1e21_V_per_m2": -3.88, "asymmetry": 0.0}, "C5": {"Vzz_1e21_V_per_m2": -2.25, "asymmetry": 0.57}, "C6": {"Vzz_1e21_V_per_m2": 1.43, "asymmetry": 0.46}, "C7": {"Vzz_1e21_V_per_m2": -2.63, "asymmetry": 0.25}, "O1": {"Vzz_1e21_V_per_m2": 12.1, "asymmetry": 0.24, "isotope": "17O", "quadrupole_coupling_size_MHz": 7.49, "highest_NQR_line_MHz": 2.22}, "O2": {"Vzz_1e21_V_per_m2": 11.8, "asymmetry": 0.2, "isotope": "17O", "quadrupole_coupling_size_MHz": 7.28, "highest_NQR_line_MHz": 2.16}, "O3": {"Vzz_1e21_V_per_m2": 11.7, "asymmetry": 0.31, "isotope": "17O", "quadrupole_coupling_size_MHz": 7.26, "highest_NQR_line_MHz": 2.14}, "N1": {"Vzz_1e21_V_per_m2": 7.45, "asymmetry": 0.38, "isotope": "14N", "quadrupole_coupling_size_MHz": 3.68, "highest_NQR_line_MHz": 3.11}, "N2": {"Vzz_1e21_V_per_m2": 6.2, "asymmetry": 0.93, "isotope": "14N", "quadrupole_coupling_size_MHz": 3.06, "highest_NQR_line_MHz": 3.01}, "N3": {"Vzz_1e21_V_per_m2": 7.4, "asymmetry": 0.33, "isotope": "14N", "quadrupole_coupling_size_MHz": 3.66, "highest_NQR_line_MHz": 3.05}, "N4": {"Vzz_1e21_V_per_m2": 6.16, "asymmetry": 0.96, "isotope": "14N", "quadrupole_coupling_size_MHz": 3.05, "highest_NQR_line_MHz": 3.01}, "H1": {"Vzz_1e21_V_per_m2": 2.99, "asymmetry": 0.07, "isotope": "2H", "quadrupole_coupling_size_MHz": 0.207, "highest_NQR_line_MHz": 0.159}, "H2": {"Vzz_1e21_V_per_m2": 3.0, "asymmetry": 0.06, "isotope": "2H", "quadrupole_coupling_size_MHz": 0.207, "highest_NQR_line_MHz": 0.158}, "H3": {"Vzz_1e21_V_per_m2": 2.99, "asymmetry": 0.19, "isotope": "2H", "quadrupole_coupling_size_MHz": 0.206, "highest_NQR_line_MHz": 0.165}, "H4": {"Vzz_1e21_V_per_m2": 3.06, "asymmetry": 0.18, "isotope": "2H", "quadrupole_coupling_size_MHz": 0.212, "highest_NQR_line_MHz": 0.168}, "H5": {"Vzz_1e21_V_per_m2": 2.94, "asymmetry": 0.08, "isotope": "2H", "quadrupole_coupling_size_MHz": 0.203, "highest_NQR_line_MHz": 0.156}, "H6": {"Vzz_1e21_V_per_m2": 2.97, "asymmetry": 0.07, "isotope": "2H", "quadrupole_coupling_size_MHz": 0.205, "highest_NQR_line_MHz": 0.157}, "H7": {"Vzz_1e21_V_per_m2": 2.94, "asymmetry": 0.09, "isotope": "2H", "quadrupole_coupling_size_MHz": 0.203, "highest_NQR_line_MHz": 0.157}, "H8": {"Vzz_1e21_V_per_m2": 2.9, "asymmetry": 0.08, "isotope": "2H", "quadrupole_coupling_size_MHz": 0.201, "highest_NQR_line_MHz": 0.154}, "S": {"Vzz_1e21_V_per_m2": 2.12, "asymmetry": 0.3, "isotope": "33S", "quadrupole_coupling_size_MHz": 3.57, "highest_NQR_line_MHz": 1.81}, "F1": {"Vzz_1e21_V_per_m2": 27.2, "asymmetry": 0.02}, "F2": {"Vzz_1e21_V_per_m2": 27.2, "asymmetry": 0.01}, "F3": {"Vzz_1e21_V_per_m2": 27.2, "asymmetry": 0.02}}}, "structure": {"cell": {"a": 8.231, "b": 8.637, "c": 9.546, "alpha": 111.93, "beta": 92.03, "gamma": 116.87}, "sites": [["Cu", "1a", 0, 0, 0], ["C", "2i", 0.0723, 0.9185, 0.6809], ["C", "2i", 0.1713, 0.0104, 0.5936], ["C", "2i", 0.2444, 0.2049, 0.687], ["C", "2i", 0.2841, 0.6135, 0.3792], ["C", "2i", 0.4297, 0.2309, 0.1083], ["C", "2i", 0.4239, 0.7784, 0.8237], ["C", "2i", 0.4877, 0.0592, 0.2027], ["O", "2i", 0.034, 0.3235, 0.1261], ["O", "2i", 0.074, 0.6439, 0.1953], ["O", "2i", 0.3144, 0.5702, 0.0973], ["N", "2i", 0.0845, 0.0486, 0.8188], ["N", "2i", 0.1908, 0.2219, 0.8203], ["N", "2i", 0.2633, 0.0854, 0.0955], ["N", "2i", 0.302, 0.9832, 0.1543], ["H", "2i", -0.0049, 0.7674, 0.6532], ["H", "2i", 0.1837, 0.9439, 0.4772], ["H", "2i", 0.2191, 0.3457, 0.914], ["H", "2i", 0.1976, 0.8582, 0.1513], ["H", "2i", 0.3273, 0.3307, 0.6683], ["H", "2i", 0.2749, 0.6845, 0.8019], ["H", "2i", 0.4365, 0.3345, 0.0683], ["H", "2i", 0.4577, 1.0085, 0.7504], ["S", "2i", 0.1631, 0.5281, 0.1767], ["F", "2i", 0.1605, 0.5922, 0.4676], ["F", "2i", 0.3675, 0.5143, 0.3876], ["F", "2i", 0.4146, 0.8002, 0.438]], "relaxed_in": "r²SCAN+rVV10", "starting_structure": "a measured one from the Crystallography Open Database"}, "ground_state": {"method": "r²SCAN+rVV10", "program": "dft", "energy_above_hull_meV_per_atom": 304, "magnetic_order": "ferromagnetic", "kind_of_order_is_decided_in_this_method": false}, "notes_on_the_results": {"notes": ["By Löwdin's projections, Cu's d orbitals hold 9.30 electrons, and dxy + dx²−y² − (dxz + dyz)/2 − dz² is −0.60, with z along the axis of Vzz. These counts move charge from anions to cations, so they compare only between sites with like neighbours, and to about 0.03 electron. A positive imbalance makes Vzz more positive, but uneven p orbitals, which aren't counted, often outweigh it.", "Where the asymmetry is near 1, Vzz's sign and axis say little.", "The remaining notes are on the crystal's structure and ground state.", "Its volume ends 8% smaller than in the measured structure from which it began. The calculation leaves out thermal and zero-point expansion.", "The magnetic order is undecided, since the lowest states are too close to rank with confidence. The spins lie 8.2 Å or more apart and hardly couple, so they would be paramagnetic at all but the lowest temperatures."]}, "run_times": {"this_property": ["r²SCAN+rVV10 single point with electric field gradients (53 atoms, 80 k-points, spin-polarised): 91 s on 16 vCPUs (AMD EPYC).", "r²SCAN+rVV10 single point (53 atoms, 80 k-points, spin-polarised): 2.1 min on 16 vCPUs (AMD EPYC).", "Together these used 59 vCPU-minutes."]}}